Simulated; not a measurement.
{"formula": "Mg4PdCu3", "space_group": "P4/mmm", "property": "Bader charges", "method": {"name": "r²SCAN, with Bader's analysis of the density", "program": "our DFT code", "known_error": "In our tests on over 100 crystals, our DFT code's and VASP's mean charges of an element differed by 0.01 e in the median, and by about 0.3 e at most, in perchlorates, where our DFT code's match a calculation with all the electrons."}, "notes": ["Sites are numbered by element in the order of the structure's list, and are given only where an element's atoms differ by 0.05 e or more.", "A Bader charge is not an oxidation state: in a salt it's usually smaller, and in an alloy it also counts how the atoms share the space.", "Our own script averages the atoms' charges, and gives any maximum of the density on a bond between two like atoms of a non-metal or metalloid to those atoms.", "Electrons between the atoms, as in an electride, count as an atom's unless the density has a maximum there."], "values": {"mean_charges_e": {"Mg": 1.56, "Pd": -2.01, "Cu": -1.41}, "charges_of_unlike_sites_e": {"Cu1": -1.42, "Cu2": -1.26, "Cu3": -1.56}, "mean_basin_volumes_Å3": {"Mg": 5.8, "Pd": 28.7, "Cu": 23.7}}, "structure": {"cell": {"a": 4.411, "c": 6.31}, "sites": [["Mg", "4i", 0, 0.5, 0.251], ["Pd", "1a", 0, 0, 0], ["Cu", "1b", 0, 0, 0.5], ["Cu", "1c", 0.5, 0.5, 0], ["Cu", "1d", 0.5, 0.5, 0.5]], "relaxed_in": "r²SCAN", "starting_structure": "a calculated one from the Alexandria database"}, "ground_state": {"method": "r²SCAN", "program": "our DFT code", "energy_above_hull_meV_per_atom": 48, "magnetic_order": "none"}, "run_times": {"this_property": ["Our DFT code, r²SCAN single point with Bader charges (8 atoms, 720 k-points): 13 s on 4 vCPUs (AMD EPYC)."]}}